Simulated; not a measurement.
{"formula": "CaLaCrVO6", "space_group": "Pc", "property": "Bader charges", "method": {"name": "r²SCAN+U (U = 1 eV on Cr and 1 eV on V), with Bader's analysis of the density", "program": "our DFT code", "known_error": "In our tests on over 100 crystals, our DFT code's and VASP's mean charges of an element differed by 0.01 e in the median, and by about 0.3 e at most, in perchlorates, where our DFT code's match a calculation with all the electrons."}, "notes": ["A Bader charge is not an oxidation state: in a salt it's usually smaller, and in an alloy it also counts how the atoms share the space.", "Our own script averages the atoms' charges, and gives any maximum of the density on a bond between two like atoms of a non-metal or metalloid to those atoms.", "The remaining notes are on the crystal's structure and ground state.", "In our tests on oxides, the gap in r²SCAN with a U missed measured ones by 0.5 eV on average, and was about as often too wide as too narrow.", "r²SCAN+U can choose the wrong magnetic order, or give one to a crystal that really has none."], "structure": {"cell": {"a": 5.395, "b": 5.42, "c": 9.405, "beta": 124.64}, "sites": [["Ca", "2a", 0, 0.2127, 0], ["La", "2a", 0.4889, 0.2733, 0.4976], ["Cr", "2a", 0.7423, 0.2515, 0.2482], ["V", "2a", 0.2444, 0.2508, 0.7501], ["O", "2a", 0.0008, 0.4578, 0.7841], ["O", "2a", 0.0584, 0.0314, 0.2838], ["O", "2a", 0.4154, 0.4656, 0.2091], ["O", "2a", 0.4851, 0.0351, 0.72], ["O", "2a", 0.5637, 0.2613, 0.9982], ["O", "2a", 0.9312, 0.2325, 0.5005]], "relaxed_in": "r²SCAN+U (U = 1 eV on Cr and 1 eV on V)", "starting_structure": "a calculated one from the Materials Project"}, "values": {"mean_charges_e": {"Ca": 1.61, "La": 2.15, "Cr": 1.88, "V": 2.2, "O": -1.31}, "mean_basin_volumes_Å3": {"Ca": 11.5, "La": 16.8, "Cr": 7.4, "V": 6.7, "O": 11.8}}, "ground_state": {"method": "r²SCAN+U", "program": "our DFT code", "energy_above_hull_meV_per_atom": 11, "magnetic_order": "antiferromagnetic"}, "run_times": {"this_property": ["Our DFT code, r²SCAN+U single point with Bader charges (40 atoms, 96 k-points, spin-polarised): 2.3 min on 16 vCPUs (AMD EPYC)."]}}